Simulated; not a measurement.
{"formula": "TbO2", "space_group": "I4/mmm", "property": "a structure, formation energy and energy above competing phases from up to four learned potentials", "method": {"name": "a look by learned potentials, starting from the crystal as relaxed in r²SCAN", "program": "UPET 0.3.1; MACE 0.3.16; ASE 3.30", "run_in": "the learned potential PET-OMat", "as_run": ["Learned potentials relaxed the crystal again, with its symmetry kept, so the structure and all values here come from their relaxations and not from DFT's. They give no moments and no gap. This is PET-OMat's structure."], "in_general": "Up to four learned potentials, and not DFT, relax the crystal, its elements and its likeliest competing phases: PET-MAD 1.6 and PET-OMATPES, which learned r²SCAN, and PET-OMat and MACE-MPA-0, which learned PBE. The first that suits it gives the values. None has dispersion or tells magnetic orders apart. For nine in ten dense, nonmagnetic crystals, volume was within 1% of r²SCAN's, and energy above competing phases within 25 meV per atom. ASE relaxes each structure, and our own scripts compare their energies. A gas is taken as a solid, with a fixed correction to r²SCAN's gas in the potentials that learned that functional.", "caveats": ["PET-OMat learned PBE, so this tool's usual accuracy against r²SCAN doesn't hold here. In our tests its volumes were typically 2% larger than r²SCAN's, and its formation energies up to 0.3 eV per atom higher, though most of that cancelled in the energy above competing phases.", "The ground state's runs didn't search the filling of the open d or f shell, so a state of lower energy, perhaps with a gap, may have been missed.", "Our PAW files hold the 4f electrons of Tb in the core, as those of a trivalent ion, so its 4f moments and levels are left out unless a method treats that shell by name. The crystal may really hold Tb⁴⁺, and values for the trivalent ion would then be far off through no fault of the functionals."]}, "notes": ["potential | learned from | space group | volume (Å³ per atom) | formation energy (eV per atom) | height above the lowest mixture (meV per atom) | height above the formula's lowest other listed structure (meV per atom)", "PET-MAD is left out, since it didn't learn Tb soundly. PET-OMATPES is left out, since it learned Tb with 4f in the valence, where our DFT holds it in the core.", "PET-OMat learned PBE, so this tool's usual accuracy against r²SCAN doesn't hold here. In our tests its volumes were typically 2% larger than r²SCAN's, and its formation energies up to 0.3 eV per atom higher, though most of that cancelled in the energy above competing phases.", "Fixed settings of the potentials' relaxations of a crystal and its competing phases, unless a run says otherwise: BFGS moves the atoms and the cell together, in steps of up to 0.15 Å, until the forces are under 0.003 eV/Å or ten energies in a row lie within 0.04 meV per atom. It stops after 300 steps, or fewer in a cell of over 20 atoms, and has then settled only if its energy moved by under 2 meV per atom in the last fifth of those steps."], "values": {"volume_in_a_learned_potential_at_its_own_relaxed_structure_in_Å³_per_atom": 13.61, "formation_energy_in_a_learned_potential_at_its_own_relaxed_structures_in_eV_per_atom": -2.731, "energy_above_competing_phases_in_a_learned_potential_at_its_own_relaxed_structures_in_meV_per_atom": 244}, "structure": {"cell": {"a": 3.737, "c": 5.737}, "sites": [["Tb", "2a", 0, 0, 0], ["O", "4d", 0, 0.5, 0.25]], "relaxed_in": "r²SCAN", "starting_structure": "a calculated one from the Materials Project"}, "notes_on_the_results": {"notes": ["Learned potentials relaxed the crystal again, with its symmetry kept, so the structure and all values here come from their relaxations and not from DFT's. They give no moments and no gap. This is PET-OMat's structure.", "Relaxed TbO₂: space group I4/mmm, 3 atoms in the primitive cell, 13.61 Å³ per atom, 7.76 g/cm³", "{\"group\": \"I4/mmm\", \"cell\": {\"a\": 3.772, \"c\": 5.739}, \"sites\": [[\"Tb\", \"2a\", 0, 0, 0], [\"O\", \"4d\", 0, 0.5, 0.25]]}", "Neighbours: Tb has 8 O at 2.37 Å [TbO₈ cube]. O has 4 Tb at 2.37 Å. The shortest Tb–Tb distance is 3.77 Å.", "PET-OMat | PBE | I4/mmm | 13.61 | −2.731 | 244 | 244", "MACE-MPA-0 | PBE | I4/mmm | 13.84 | −2.674 | 257 | 243", "Each potential's energies are on its own scale. It relaxed the elements too, and the listed phases that were likeliest to compete: 3 compounds of other formulas and one other structure of this formula. In PET-OMat the energy above these competing phases is 244 meV per atom, which is the height above the mixture.", "In PET-OMat, the lowest mixture is 83% Tb₂O₃ (from the Materials Project, space group Ia-3) and 17% elemental O (based on a solid in space group C2/m), by atoms. In MACE-MPA-0, it is 83% Tb₂O₃ (from the Materials Project, space group Ia-3) and 17% elemental O (based on a solid in space group Cmmm, relaxed from C2/m), by atoms. In each potential, the formula's lowest other listed structure is Tb₂O₂(O₂) (structure by analogy, space group C2/m).", "Relaxing the crystal took 4 steps in PET-OMat and 8 steps in MACE-MPA-0."]}, "run_times": {"this_calculation": ["The learned potentials MACE-MPA-0 and PET-OMat, relaxation in each, 7 runs: from 8 s (5 atoms) to 15 s (6 atoms) on 4 vCPUs, summing to 77 s.", "The learned potentials MACE-MPA-0, PET-MAD, PET-OMat and PET-OMATPES, relaxation in each (8 atoms): 48 s on 4 vCPUs (AMD EPYC).", "Together these used 8.3 vCPU-minutes."]}}